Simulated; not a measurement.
{"formula": "Au5Zn4", "space_group": "P6_3/mcm", "property": "electric field gradients and quadrupole couplings", "method": {"name": "r²SCAN", "program": "dft", "known_error": "These runs use's own PAW data, which differ from the ground state's."}, "notes": ["The gradients are for atoms at rest. Vzz is the tensor's principal value of largest size. A coupling is the size of eQVzz/h, for the isotope's tabulated quadrupole moment Q (Stone, IAEA, INDC(NDS)-0833, 2021). A site's number counts its element's sites in the structure's order.", "Spin–orbit coupling is left out, which can move the gradients at and beside Au. In our tests it moved some heavy elements' by next to nothing, and Bi's in Bi₂Se₃ by over half."], "caution": "Some of these results are doubtful; see the notes after them.", "structure": {"cell": {"a": 7.772, "c": 5.519}, "sites": [["Au", "4d", "1/3", "2/3", 0], ["Au", "6g", 0.2963, 0, 0.25], ["Zn", "2b", 0, 0, 0], ["Zn", "6g", 0.6344, 0, 0.25]], "relaxed_in": "r²SCAN", "starting_structure": "a calculated one from the Alexandria database"}, "values": {"sites": {"Au1": {"Vzz_1e21_V_per_m2": -15.7, "asymmetry": 0.0, "Vzz_axis": "along c (towards a neighbouring Au)", "isotope": "197Au", "quadrupole_coupling_size_MHz": 208, "highest_NQR_line_MHz": 104}, "Au2": {"Vzz_1e21_V_per_m2": 7.3, "asymmetry": 0.22, "Vzz_axis": "along c (towards a neighbouring Zn)", "isotope": "197Au", "quadrupole_coupling_size_MHz": 96.6, "highest_NQR_line_MHz": 48.7}, "Zn1": {"Vzz_1e21_V_per_m2": -0.77, "asymmetry": 0.0, "isotope": "67Zn", "quadrupole_coupling_size_MHz": 2.27, "highest_NQR_line_MHz": 0.682}, "Zn2": {"Vzz_1e21_V_per_m2": 2.97, "asymmetry": 0.39, "isotope": "67Zn", "quadrupole_coupling_size_MHz": 8.76, "highest_NQR_line_MHz": 2.56}}}, "ground_state": {"method": "r²SCAN", "program": "dft", "energy_above_hull_meV_per_atom": 25, "magnetic_order": "none"}, "notes_on_the_results": {"notes": ["By Löwdin's projections in the DFT code, Au1's d orbitals hold 9.79 electrons, and dxy + dx²−y² − (dxz + dyz)/2 − dz² is +0.03, with z along the axis of Vzz; Au2's d orbitals hold 9.79 electrons, and dxy + dx²−y² − (dxz + dyz)/2 − dz² is −0.02, with z along the axis of Vzz. These counts move charge from anions to cations, so they compare only between sites with like neighbours, and to about 0.03 electron. A positive imbalance makes Vzz more positive, but uneven p orbitals, which aren't counted, often outweigh it.", "The gradient at Au1 and Au2 is less sure than the known error says. Those of linear gold(I) were 11 to 38% too small, and those of square-planar gold(III) up to 1.9 mm/s off, most of all where the measured one is near zero.", "At Zn1 and Zn2, a coarser mesh of k-points may change the gradient by up to a quarter, or by 0.04 × 10²¹ V/m² where it is small."]}, "run_times": {"this_property": ["r²SCAN single point with electric field gradients (18 atoms, 768 k-points): 1.7 min on 4 vCPUs (Intel Xeon).", "r²SCAN single point with electric field gradients on a coarser k-mesh as a check (18 atoms, 441 k-points): 51 s on 4 vCPUs (Intel Xeon).", "r²SCAN single point (18 atoms, 441 k-points): 19 s on 16 vCPUs (Intel Xeon).", "Together these used 15 vCPU-minutes."]}}